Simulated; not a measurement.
{"material": "amorphous Al₆₅Si₃₅ oxide", "family": "amorphous high-κ oxides", "design": {"base": "Al", "second": "Si", "second_percent": 35, "third": null, "third_percent": 0, "fourth": null, "fourth_percent": 0, "nitrogen": 0}, "nominal_atomic_percent": {"Al": 24.3, "O": 62.62, "Si": 13.08}, "method": "One cell of this glass, which learned potentials quenched from the melt and DFT then relaxed. One cell's values scatter about the glass's. Springs kept the hot anions from pairing. So fast a quench leaves more disorder than a real glass has, and the composition may really crystallise or unmix. VASP then calculated the cells in r²SCAN+rVV10 at one k-point, without spin. A cell counts as relaxed if no force is over 0.15 eV/Å. A learned potential proposes how the ions follow a strain or a field, and directions in which it slides are pinned. That can leave one cell's modulus a fifth too high. The moduli are Voigt's averages, an upper bound. Neighbours are counted within 1.32 times the cation's usual distance to its three nearest anions, and their means are over the cations. The mean bond length averages each kind of bond's median. The formation energy is from the elements' crystals and molecules, whose runs had their own cutoff and k-meshes, with no correction. The electrons' responses are plain r²SCAN's. The spectrum is of independent electrons on a finer mesh, with the empty bands raised by HSE06's shift. Tauc's line is fitted where α is 30,000 to 200,000 per cm, and no gap is given where it ends well below the cells' lowest transitions. The index is at 633 nm, from ε∞ in a finite field, with that spectrum's dispersion.", "check_against_measurements": {"summary": "Against measurements on dense films and bulk glasses of oxides and oxynitrides, this method's mean error, and its root-mean-square error in a change, were: density 1% low and 5% (45 cases); Young's modulus 18% low and 21% (29 cases); index 1% high and 3% (34 cases); dielectric constant κ 3% low and 37% (76 cases); Tauc gap 13% low and 23% (31 cases, and 1 with no value). Over amorphous materials of all sorts, they were 1% high and 2% for 50 bond lengths, and 1% high and 13% for 53 coordination numbers. No formation energy or thermal conductivity was compared.", "properties": {"density": {"bar": "met", "least_change_taken_as_resolved": "12%"}, "Young's modulus": {"bar": "missed, with an error in a change of 21% (23% among films), against a bar of 11% and 64% for predicting no change", "least_change_taken_as_resolved": "26%"}, "refractive index": {"bar": "missed, with an error in a change of 4.1% among films, against a bar of 3.5% and 19% for predicting no change", "least_change_taken_as_resolved": "7%"}, "dielectric constant κ": {"bar": "missed, with an error in a change of 37% (45% among films), against a bar of 15% and 90% for predicting no change", "least_change_taken_as_resolved": "57%"}, "Tauc gap": {"bar": "missed, with an error in a change of 23%, against a bar of 9% and 39% for predicting no change", "least_change_taken_as_resolved": "26%"}, "mean bond length": {"bar": "missed, with an error in a change of 2.7% among films, against a bar of 2% and 22% for predicting no change", "least_change_taken_as_resolved": "4%"}, "mean coordination number": {"bar": "missed, with an error in a change of 13% (15% among films), against a bar of 10% and 69% for predicting no change", "least_change_taken_as_resolved": "17%"}}}, "atoms_in_the_cell": {"Al": 24, "O": 62, "Si": 13}, "density_g_per_cm3": 2.834, "youngs_modulus_gpa": 119.551, "mean_coordination": 4.324, "mean_bond_length_angstrom": 1.751, "formation_energy_ev_per_atom": -3.084, "static_dielectric_constant": 6.63, "refractive_index": 1.606, "tauc_gap_ev": 5.791, "bulk_modulus_gpa": 84.731, "shear_modulus_gpa": 47.259, "electronic_dielectric_constant": 2.546, "hse06_gap_between_levels_at_gamma_ev": 5.423, "failures": [], "structure_from_the_learned_potential": {"cubic_cell_side_angstrom": 10.572, "positions_angstrom": {"Al": [[7.627, 6.123, 0.195], [1.222, 2.803, 5.737], [8.977, 9.115, 0.218], [4.131, 10.157, 9.278], [5.831, 7.576, 2.566], [0.77, 9.735, 1.281], [9.736, 0.969, 4.577], [1.573, 3.674, 8.435], [6.193, 3.989, 6.81], [1.102, 9.13, 8.84], [3.467, 8.515, 6.476], [7.057, 0.242, 2.404], [5.95, 9.234, 6.95], [1.796, 1.287, 2.807], [4.066, 3.448, 4.559], [3.054, 6.572, 8.459], [10.114, 10.04, 6.759], [9.495, 7.261, 8.644], [1.776, 1.209, 8.584], [5.166, 6.37, 5.552], [6.11, 5.041, 2.841], [7.704, 1.667, 7.181], [4.787, 2.516, 1.677], [10.341, 6.637, 4.331]], "O": [[4.378, 9.67, 7.61], [10.489, 9.735, 10.21], [6.542, 5.819, 6.757], [6.455, 1.574, 1.263], [7.527, 4.177, 3.13], [6.739, 5.789, 9.361], [8.509, 7.583, 10.149], [4.859, 3.802, 2.96], [9.689, 8.86, 1.862], [0.673, 1.034, 1.343], [8.918, 5.125, 0.745], [7.536, 1.195, 8.909], [1.534, 10.097, 2.946], [0.968, 7.749, 3.758], [8.649, 10.55, 3.435], [9.973, 5.097, 3.261], [2.373, 4.077, 5.058], [6.459, 0.237, 6.355], [8.032, 3.488, 7.471], [4.201, 7.742, 2.062], [6.919, 8.168, 7.952], [9.289, 5.754, 7.91], [9.832, 8.639, 7.692], [2.576, 9.377, 5.281], [6.708, 2.507, 5.805], [0.689, 6.014, 5.663], [3.325, 1.832, 2.332], [0.262, 3.444, 1.384], [8.801, 4.932, 5.416], [6.081, 0.754, 3.728], [0.872, 10.533, 7.694], [5.778, 6.422, 3.891], [4.911, 1.096, 9.596], [2.397, 5.146, 7.536], [0.001, 9.888, 5.028], [0.528, 7.329, 9.504], [7.059, 8.89, 2.651], [9.21, 2.578, 4.186], [2.005, 8.61, 0.848], [1.094, 4.82, 9.676], [4.965, 4.539, 5.563], [0.489, 2.219, 9.45], [3.313, 6.637, 5.645], [4.277, 1.837, 5.193], [4.503, 8.805, 10.313], [2.411, 10.392, 9.486], [8.902, 7.685, 4.168], [7.737, 10.3, 0.594], [2.916, 6.605, 10.302], [5.281, 3.327, 8.128], [4.886, 3.428, 0.213], [0.071, 3.698, 6.856], [1.965, 2.287, 7.181], [0.764, 6.069, 1.359], [8.891, 2.026, 0.418], [9.102, 0.867, 6.327], [0.952, 1.724, 4.354], [5.184, 8.183, 5.774], [6.513, 6.265, 1.551], [2.306, 8.046, 7.841], [2.898, 2.688, 9.282], [4.673, 6.782, 8.076]], "Si": [[2.175, 5.53, 5.927], [10.501, 2.183, 0.396], [8.794, 4.079, 4.038], [10.22, 4.914, 1.601], [4.534, 2.678, 9.392], [1.362, 9.187, 4.302], [1.269, 6.205, 10.41], [8.679, 8.892, 3.168], [6.279, 6.68, 8.139], [5.783, 1.27, 5.21], [7.536, 1.251, 10.51], [9.213, 4.493, 6.964], [3.472, 8.034, 0.678]]}}, "structure_relaxed_by_dft": {"cubic_cell_side_angstrom": 10.55, "positions_angstrom": {"Al": [[7.615, 6.109, 0.198], [1.22, 2.792, 5.719], [8.954, 9.099, 0.214], [4.131, 10.138, 9.266], [5.813, 7.567, 2.572], [0.767, 9.713, 1.27], [9.718, 0.968, 4.56], [1.563, 3.666, 8.412], [6.182, 3.982, 6.789], [1.104, 9.111, 8.821], [3.47, 8.493, 6.464], [7.033, 0.244, 2.396], [5.951, 9.216, 6.941], [1.796, 1.277, 2.789], [4.047, 3.453, 4.552], [3.049, 6.553, 8.444], [10.097, 10.014, 6.738], [9.483, 7.243, 8.629], [1.779, 1.206, 8.564], [5.161, 6.357, 5.543], [6.087, 5.032, 2.824], [7.684, 1.657, 7.154], [4.781, 2.512, 1.663], [10.31, 6.626, 4.338]], "O": [[4.38, 9.654, 7.599], [10.465, 9.717, 10.181], [6.539, 5.806, 6.739], [6.435, 1.581, 1.259], [7.5, 4.165, 3.128], [6.725, 5.761, 9.348], [8.496, 7.562, 10.128], [4.835, 3.793, 2.955], [9.669, 8.846, 1.857], [0.661, 1.022, 1.338], [8.906, 5.117, 0.748], [7.511, 1.187, 8.879], [1.538, 10.069, 2.929], [0.967, 7.72, 3.746], [8.629, 10.543, 3.422], [9.947, 5.094, 3.263], [2.354, 4.08, 5.036], [6.446, 0.241, 6.336], [8.011, 3.471, 7.448], [4.181, 7.727, 2.073], [6.912, 8.15, 7.946], [9.263, 5.732, 7.919], [9.814, 8.61, 7.666], [2.584, 9.357, 5.266], [6.687, 2.506, 5.777], [0.676, 6.022, 5.678], [3.323, 1.8, 2.285], [0.268, 3.431, 1.396], [8.783, 4.938, 5.415], [6.048, 0.743, 3.712], [0.873, 10.512, 7.673], [5.764, 6.403, 3.883], [4.906, 1.098, 9.597], [2.397, 5.13, 7.52], [0.002, 9.861, 5.006], [0.534, 7.318, 9.485], [7.042, 8.875, 2.649], [9.211, 2.587, 4.198], [1.992, 8.582, 0.83], [1.093, 4.811, 9.659], [4.941, 4.534, 5.564], [0.487, 2.218, 9.425], [3.309, 6.634, 5.643], [4.246, 1.839, 5.181], [4.504, 8.786, 10.296], [2.412, 10.373, 9.473], [8.874, 7.669, 4.17], [7.713, 10.278, 0.594], [2.922, 6.585, 10.287], [5.274, 3.313, 8.103], [4.885, 3.446, 0.211], [0.079, 3.69, 6.848], [1.973, 2.281, 7.16], [0.776, 6.056, 1.37], [8.865, 2.029, 0.414], [9.085, 0.862, 6.306], [0.958, 1.713, 4.336], [5.188, 8.169, 5.763], [6.5, 6.262, 1.547], [2.311, 8.032, 7.832], [2.892, 2.692, 9.265], [4.667, 6.76, 8.056]], "Si": [[2.165, 5.526, 5.916], [10.476, 2.178, 0.394], [8.769, 4.079, 4.038], [10.207, 4.903, 1.609], [4.526, 2.682, 9.374], [1.368, 9.16, 4.286], [1.271, 6.195, 10.397], [8.66, 8.88, 3.167], [6.274, 6.658, 8.126], [5.755, 1.269, 5.192], [7.509, 1.252, 10.481], [9.196, 4.48, 6.959], [3.465, 8.012, 0.679]]}}, "run_times": ["melt and quench on the learned potential PET-MAD-S 1.6 (with VASP's single points, to correct its pressure), 6 runs (99 atoms): 2,760 to 6,524 s each on 4 vCPUs (AMD EPYC, Intel Xeon).", "r²SCAN+rVV10 relaxation in VASP, 6 runs (99 atoms): 201 to 383 s each on 16 vCPUs (AMD EPYC, Intel Xeon).", "r²SCAN response to a field in VASP, 4 runs (99 atoms): 445 to 1,262 s each on 16 vCPUs (AMD EPYC, Intel Xeon).", "r²SCAN+rVV10 force constants in VASP, 4 runs (99 atoms): 506 to 546 s each on 16 vCPUs (AMD EPYC).", "r²SCAN+rVV10 elastic constants in VASP, 6 runs (99 atoms): 587 to 885 s each on 16 vCPUs (AMD EPYC, Intel Xeon).", "HSE06 levels in VASP, 4 runs (99 atoms): 91 to 138 s each on 16 vCPUs (AMD EPYC, Intel Xeon).", "r²SCAN optical spectrum in VASP, 4 runs (99 atoms): 332 to 677 s each on 16 vCPUs (AMD EPYC)."]}